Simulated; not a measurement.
{"formula": "Ba2Ag4AuZn3", "space_group": "P-4m2", "property": "relaxed structure and formation energy", "method": {"name": "r²SCAN", "program": "dft", "known_error": "On alloys and other crystals with few anions or none in our tests, it missed measured formation enthalpies by 0.05 eV per atom and volumes by 1.5% on average. Its competing phases and elements may have used any of our builds. Put on one zero, their energies agreed within 0.13 meV per atom in nine of ten, but about one magnetic run in fifty ended in another state."}, "notes": ["A learned potential took the relaxation's first steps, and DFT finished it. No distortion of lower symmetry was looked for, except any that an order of spins or orbitals brings, so the crystal may be unstable against one.", "The values with spin–orbit coupling rest on a further run, with no atom moved. All the others leave it out.", "The hull is built from a list of measured and predicted phases of these elements, in the same method. Most of those were relaxed by a learned potential and then loosely by DFT, which in a few left the potential's cell as it was.", "In our tests the cohesive energies of 22 transition metals missed by 0.4 eV per atom on average, and a compound carries its elements' errors in proportion.", "The states at the Fermi level are averaged over about 0.1 eV.", "A label such as Ag1 counts that element's sites, in the structure's order.", "The formation energy is relative to bcc Ba, fcc Ag, fcc Au and hcp Zn.", "Our list of phases has no other structure of this formula, so none was compared."], "structure": {"cell": {"a": 4.799, "c": 10.253}, "sites": [["Ba", "2g", 0, 0.5, 0.2533], ["Ag", "1a", 0, 0, 0], ["Ag", "1b", 0.5, 0.5, 0], ["Ag", "2g", 0, 0.5, 0.6345], ["Au", "1c", 0.5, 0.5, 0.5], ["Zn", "1d", 0, 0, 0.5], ["Zn", "2g", 0, 0.5, 0.8905]], "relaxed_in": "r²SCAN", "before_relaxation": {"source": "a calculated one from the Alexandria database", "space_group": "P-4m2", "cell": {"a": 4.818, "c": 10.523}, "sites": [["Ba", "2g", 0, 0.5, 0.2543], ["Ag", "1a", 0, 0, 0], ["Ag", "1b", 0.5, 0.5, 0], ["Ag", "2g", 0, 0.5, 0.6352], ["Au", "1c", 0.5, 0.5, 0.5], ["Zn", "1d", 0, 0, 0.5], ["Zn", "2g", 0, 0.5, 0.8848]]}}, "values": {"formation_energy_eV_per_atom": -0.25, "energy_above_hull_meV_per_atom": 75, "cohesive_energy_eV_per_atom": 2.59, "band_gap_eV": 0.0, "states_at_fermi_level_per_eV_per_atom": 0.45, "unenhanced_sommerfeld_coefficient_mJ_per_K2_per_mol_of_atoms": 1.06, "density_g_per_cm3": 7.73, "volume_Å3_per_atom": 23.61, "magnetic_order": "none", "formation_energy_with_spin_orbit_eV_per_atom": -0.248, "band_gap_with_spin_orbit_eV": 0.0, "states_at_fermi_level_with_spin_orbit_per_eV_per_atom": 0.45, "dimensions_of_bonding": 3, "is_polar": false, "nearest_neighbours_Å": {"Ag–Zn": 2.63, "Ag–Au": 2.77, "Ba–Au": 3.49}, "neighbours": {"Ba": "2 Au at 3.49 Å, 7 Zn (2 at 3.49, 4 at 3.70 and 1 at 3.72 Å) and 8 Ag (4 at 3.54 and 4 at 3.58 Å)", "Ag1 and Ag2": "4 Zn at 2.65 Å, 4 Ag at 3.39 Å and 4 Ba at 3.54 Å", "Ag3": "3 Zn (1 at 2.63 and 2 at 2.77 Å), 2 Au at 2.77 Å and 4 Ba at 3.58 Å", "Au": "4 Ag at 2.77 Å, 4 Zn at 3.39 Å and 4 Ba at 3.49 Å", "Zn1": "4 Ag at 2.77 Å, 4 Au at 3.39 Å and 4 Ba at 3.49 Å", "Zn2": "5 Ag (1 at 2.63 and 4 at 2.65 Å) and 5 Ba (4 at 3.70 and 1 at 3.72 Å)"}, "lowest_mixture_of_other_formulas": [{"formula": "BaAg3Zn2", "space_group": "Cmcm", "share_of_atoms": 0.646, "formation_energy_eV_per_atom": -0.225, "structure_is_from": "OQMD"}, {"formula": "BaAgAu", "space_group": "P-6m2", "share_of_atoms": 0.231, "formation_energy_eV_per_atom": -0.58, "structure_is_from": "OQMD"}, {"formula": "BaAu2Zn3", "space_group": "Cmcm", "share_of_atoms": 0.069, "formation_energy_eV_per_atom": -0.493, "structure_is_from": "our own calculations"}, {"formula": "BaZn13", "space_group": "Fm-3c", "share_of_atoms": 0.054, "formation_energy_eV_per_atom": -0.216, "structure_is_from": "the Materials Project"}], "energy_above_that_mixture_meV_per_atom": 75}, "notes_on_the_results": {"notes": ["No lower state came from starting with parallel spins."]}, "run_times": {"relaxation_and_ground_state": ["The learned potential PET-MAD, first guess at the structure, which DFT may not use (10 atoms): 14 s on 4 vCPUs (AMD EPYC).", "r²SCAN single point, 5 runs (10 atoms): from 16 s (128 k-points, light settings) to 32 s (384 k-points) on 4 vCPUs (AMD EPYC), summing to 2.0 min.", "r²SCAN relaxation, 2 runs (10 atoms): 14 s (192 k-points, 6 steps) and 19 s (384 k-points, 5 steps) on 16 vCPUs (AMD EPYC).", "r²SCAN single point with band energies (10 atoms, 192 k-points, bands at 121 k-points): 22 s on 16 vCPUs (AMD EPYC).", "r²SCAN single point with density of states (10 atoms, 72 k-points, 576-point k-mesh for the density of states): 35 s on 4 vCPUs (AMD EPYC).", "r²SCAN+SOC single point with density of states (10 atoms, 72 k-points, 576-point k-mesh for the density of states): 37 s on 16 vCPUs (AMD EPYC).", "Together these used 36 vCPU-minutes."]}}